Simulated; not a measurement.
{"formula": "CdBeSe2", "space_group": "Cm", "property": "Seebeck coefficient against doping and temperature", "of": {"carriers": "holes"}, "method": {"name": "Boltzmann equation at a constant relaxation time, on HSE06's bands with spin–orbit coupling, as our own script fitted them to its levels and r²SCAN's", "program": "The DFT code and BoltzTraP2 26.3.1", "known_error": "In our only tests with gaps over 1 eV in r²SCAN, on three oxides and TiCoSb, whose gaps reach 2.2 eV, it fell short of all 14 measured coefficients, typically by a third."}, "notes": ["BoltzTraP2 interpolated the bands from 424 k-points that symmetry leaves distinct, and misses further points near the edges by about 1 meV.", "Each mass is that of one parabolic band with as many holes and the same conductivity or Seebeck coefficient.", "The values without an axis are for grains of all orientations side by side. In so low a symmetry the axes are the conductivity's principal ones, which are found anew at each doping and temperature.", "While one sign of carrier conducts, the coefficient depends on how the relaxation time changes with energy, and not on its length. The second set of values has scattering in proportion to the density of states, which in doped crystals missed measurements by more, nearly always falling short, and sometimes had the wrong sign.", "The highest power factor is sought among the dopings of 10¹⁷ to 10²¹ per cm³ that give the coefficient the carriers' own sign, and leave the Fermi level within 0.5 eV of the gap.", "Doping only moves the Fermi level in the static crystal's bands, which is crude at 10²¹ per cm³. Phonon drag and polarons are left out, and whether the crystal can be so doped or so heated isn't calculated.", "The remaining notes are on the crystal's structure and ground state.", "The gap in r²SCAN is typically 20 to 30% too narrow, by our tests."], "structure": {"cell": {"a": 13.064, "b": 3.915, "c": 7.059, "beta": 98.6}, "sites": [["Cd", "2a", 0, 0, 0], ["Cd", "2a", 0.2383, 0, 0.7205], ["Be", "2a", 0.4878, 0, 0.471], ["Be", "2a", 0.7481, 0, 0.2425], ["Se", "2a", 0.2039, 0, 0.0798], ["Se", "2a", 0.4415, 0, 0.7605], ["Se", "2a", 0.6611, 0, 0.4945], ["Se", "2a", 0.9221, 0, 0.3238]], "relaxed_in": "r²SCAN", "starting_structure": "a calculated one from the Alexandria database"}, "values": {"net_doping_per_cm3": [1e+18, 1e+19, 1e+20, 1e+21], "seebeck_coefficient_microvolt_per_K": {"300 K": [449, 258, 107, 35], "600 K": [564, 368, 189, 68], "900 K": [633, 436, 248, 100]}, "seebeck_coefficient_with_scattering_by_density_of_states_microvolt_per_K": {"300 K": [371, 184, 49, 14], "600 K": [477, 282, 108, 20], "900 K": [543, 346, 160, 36]}, "seebeck_coefficient_by_axis_microvolt_per_K": {"best conducting": {"300 K": [451, 260, 108, 34], "600 K": [566, 370, 191, 65], "900 K": [634, 436, 247, 94]}, "second": {"300 K": [447, 256, 106, 23], "600 K": [556, 360, 179, 51], "900 K": [618, 421, 232, 87]}, "third": {"300 K": [426, 238, 103, 76], "600 K": [568, 373, 207, 135], "900 K": [683, 487, 306, 176]}}, "conductivity_over_relaxation_time_1e18_per_ohm_m_s": {"300 K": [0.06, 0.58, 5.0, 29], "600 K": [0.048, 0.47, 4.3, 28], "900 K": [0.039, 0.39, 3.6, 26]}, "conductivity_over_relaxation_time_by_axis_1e18_per_ohm_m_s": {"best conducting": {"300 K": [0.13, 1.3, 11, 69], "600 K": [0.11, 1.1, 9.7, 64], "900 K": [0.088, 0.88, 8.3, 59]}, "second": {"300 K": [0.036, 0.35, 3.0, 14], "600 K": [0.028, 0.28, 2.5, 13], "900 K": [0.022, 0.22, 2.0, 12]}, "third": {"300 K": [0.0095, 0.089, 0.65, 4.8], "600 K": [0.0068, 0.067, 0.6, 5.8], "900 K": [0.0063, 0.062, 0.61, 6.6]}}, "fermi_level_below_the_valence_band_top_eV": {"300 K": [-0.07, 0.0, 0.09, 0.3], "600 K": [-0.2, -0.08, 0.06, 0.29], "900 K": [-0.37, -0.19, 0.0, 0.27]}, "conductivity_mass_in_electron_masses": {"300 K": [0.47, 0.48, 0.57, 0.96], "600 K": [0.59, 0.6, 0.66, 1.0], "900 K": [0.73, 0.73, 0.78, 1.1]}, "seebeck_mass_in_electron_masses": {"300 K": [0.71, 0.72, 0.84, 1.2], "600 K": [0.86, 0.87, 0.94, 1.2], "900 K": [0.99, 0.99, 1.0, 1.2]}, "highest_power_factor_over_relaxation_time_1e10_W_per_m_K2_s": {"300 K": 5.7, "600 K": 17, "900 K": 29}, "doping_at_that_power_factor_per_cm3": {"300 K": 9e+19, "600 K": 3e+20, "900 K": 4e+20}, "seebeck_coefficient_at_that_power_factor_microvolt_per_K": {"300 K": 115, "600 K": 129, "900 K": 147}, "gap_of_these_bands_eV": 2.4}, "ground_state": {"method": "r²SCAN", "program": "dft", "energy_above_hull_meV_per_atom": 55, "magnetic_order": "none"}, "notes_on_the_results": {"notes": ["The bands are r²SCAN's, corrected by a fit to HSE06's own levels at 42 k-points. Near the edges the fit misses a point that is left out of it by about 1 meV, on average.", "The bands have a gap of 2.40 eV, against a gap of 1.97 eV in r²SCAN with spin–orbit coupling.", "Within 0.3 eV of their top, the valence bands have maxima at Γ (one valley)."]}, "run_times": {"this_property": ["r²SCAN+SOC single point with band energies, 6 runs (8 atoms, 60 k-points): from 18 s (bands at 42 k-points) to 39 s (bands at 111 k-points) on 16 vCPUs (Intel Xeon), summing to 2.8 min.", "Gaussian-process model of a hybrid's correction to the bands, 3 runs: 3 to 4 s each on 4 vCPUs (AMD EPYC), summing to 10 s.", "HSE06+SOC single point with band energies, 2 runs (8 atoms, 30 k-points, light settings): 2.4 min (bands at 12 k-points) and 3.9 min (bands at 18 k-points) on 16 vCPUs (Intel Xeon).", "BoltzTraP2, band interpolation and Boltzmann transport (8 atoms, 12 bands, 424 irreducible k-points): 35 s on 4 vCPUs (AMD EPYC).", "BoltzTraP2, band interpolation and search for valleys (8 atoms, 12 bands, 424 irreducible k-points): 24 s on 4 vCPUs (AMD EPYC).", "Together these used 2.5 vCPU-hours."]}}